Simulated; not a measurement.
{"formula": "Ba5Zn5In", "space_group": "P-6m2", "property": "plasma frequency and Fermi velocity", "method": {"name": "r²SCAN", "program": "The DFT code and BoltzTraP2 26.3.1", "known_error": "In our tests on 28 metals, its plasma frequencies missed the measured ones by 13% in the median and were mostly too high, most of all in the magnets Fe and FeSn, at 1.7 and 2.6 times the measured."}, "notes": ["BoltzTraP2 interpolated the bands from 2288 irreducible k-points. The sums over the Fermi surface are at 300 K, without spin–orbit coupling. The plasma frequency is Drude's, unscreened. All electrons are taken to have one mean free path λ, which isn't calculated. Correlations that make electrons heavier are left out."], "structure": {"cell": {"a": 6.064, "c": 11.057}, "sites": [["Ba", "1a", 0, 0, 0], ["Ba", "2h", "1/3", "2/3", 0.3327], ["Ba", "2i", "2/3", "1/3", 0.1939], ["Zn", "2g", 0, 0, 0.3555], ["Zn", "3k", 0.8071, 0.1929, 0.5], ["In", "1c", "1/3", "2/3", 0]], "relaxed_in": "r²SCAN", "starting_structure": "a calculated one, made by putting other elements into a structure from the Materials Project or the Crystallography Open Database and relaxing it with the learned potential PET-OMat"}, "values": {"plasma_frequency_eV": 2.41, "rms_fermi_velocity_1e5_m_per_s": 3.23, "resistivity_times_mean_free_path_1e-16_ohm_m2": 29.8, "lowest_plasma_frequency_eV": 1.47, "highest_plasma_frequency_eV": 2.77, "resistivity_times_mean_free_path_along_best_axis_1e-16_ohm_m2": 23.3, "resistivity_times_mean_free_path_along_worst_axis_1e-16_ohm_m2": 67.1}, "ground_state": {"method": "r²SCAN", "program": "dft", "energy_above_hull_meV_per_atom": 4, "magnetic_order": "none"}, "notes_on_the_results": {"notes": ["The plasma frequency is 2.77 eV in the ab plane and 1.47 along c, with a root mean square of 2.41. On their own k-mesh, these sums have 0.69 states per eV and atom at the Fermi level.", "The resistivity times λ is 23.3 × 10⁻¹⁶ Ω m² in the ab plane and 67.1 along c, with a harmonic mean of 29.8."]}, "run_times": {"this_property": ["r²SCAN single point with band energies (11 atoms, 196 k-points, bands at 30 k-points): 27 s on 4 vCPUs (AMD EPYC).", "r²SCAN single point with band energies, 10 runs (11 atoms, 196 k-points): from 12 s (bands at 64 k-points) to 2.1 min (bands at 2,288 k-points) on 16 vCPUs (AMD EPYC), summing to 7.0 min.", "BoltzTraP2, band interpolation and Boltzmann transport, 6 runs (11 atoms, 7 bands): from 3 s (30 irreducible k-points) to 45 s (2,288 irreducible k-points) on 4 vCPUs (Intel Xeon), summing to 68 s.", "Together these used 2.0 vCPU-hours."]}}